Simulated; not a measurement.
{"formula": "C17H13BrO2Se", "space_group": "P-1", "property": "spin–orbit splittings at the band edges", "method": {"name": "r²SCAN with spin–orbit coupling", "program": "dft", "known_error": "In our tests on 11 semiconductors with no atom heavier than tellurium, r²SCAN's split-off energies were typically 5% under the measured ones (in Carrier and Wei, arXiv:cond-mat/0403409), while its gaps are usually too narrow, and its spin splittings have had only one test against measurement (Sakano et al., arXiv:1205.3005)."}, "notes": ["The bands, and so the gap, were made self-consistent with spin–orbit coupling, with no atom moved.", "The crystal has an inversion, which with time reversal keeps every level twofold, so no band's spins are split.", "Coordinates of k are in the reciprocal axes of the conventional cell.", "The remaining notes are on the crystal's structure and ground state.", "In a crystal of molecules, the gap in r²SCAN+rVV10 was typically 35 to 45% narrower than by G₀W₀ in our tests."], "values": {"r²SCAN_gap_without_the_coupling_eV": 2.69, "r²SCAN_gap_with_the_coupling_eV": 2.69, "valence_top_at": "near k = (−0.51, 0.33, 0.27)", "conduction_bottom_at": "zone-boundary point k = (0, 0.5, −0.5)", "valence_spin_splitting_meV": 0, "valence_spin_splitting_coefficient_α_eV_Å": 0, "conduction_spin_splitting_meV": 0, "conduction_spin_splitting_coefficient_α_eV_Å": 0}, "structure": {"cell": {"a": 4.88, "b": 11.208, "c": 13.772, "alpha": 108.5, "beta": 98.25, "gamma": 93.18}, "sites": [["C", "2i", -0.0017, 0.215, 0.482], ["C", "2i", 0.005, 0.8034, 0.7986], ["C", "2i", 0.042, 0.1782, 0.2997], ["C", "2i", 0.0655, 0.759, 0.609], ["C", "2i", 0.0681, 0.4507, 0.1935], ["C", "2i", 0.1166, 0.1285, 0.1202], ["C", "2i", 0.1665, 0.4703, 0.1099], ["C", "2i", 0.1732, 0.1216, 0.4882], ["C", "2i", 0.1819, 0.5254, 0.2947], ["C", "2i", 0.1992, 0.2365, 0.8333], ["C", "2i", 0.2253, 0.084, 0.3092], ["C", "2i", 0.2832, 0.0572, 0.4031], ["C", "2i", 0.2959, 0.0378, 0.131], ["C", "2i", 0.3489, 0.017, 0.2242], ["C", "2i", 0.3771, 0.5671, 0.1257], ["C", "2i", 0.3939, 0.6207, 0.3112], ["C", "2i", 0.4887, 0.6438, 0.2269], ["H", "2i", 0.0864, 0.7338, 0.4502], ["H", "2i", 0.054, 0.1513, 0.7987], ["H", "2i", 0.0698, 0.1461, 0.0468], ["H", "2i", 0.0744, 0.4099, 0.0321], ["H", "2i", 0.0859, 0.3159, 0.8687], ["H", "2i", 0.1083, 0.5101, 0.3609], ["H", "2i", 0.2159, 0.1027, 0.5609], ["H", "2i", 0.3607, 0.2241, 0.8921], ["H", "2i", 0.3861, 0.9831, 0.0656], ["H", "2i", 0.4167, 0.9836, 0.4053], ["H", "2i", 0.4418, 0.5859, 0.0596], ["H", "2i", 0.4882, 0.6789, 0.3894], ["H", "2i", 0.4846, 0.9472, 0.2349], ["O", "2i", 0.2765, 0.739, 0.9684], ["O", "2i", 0.3145, 0.2568, 0.7491], ["Se", "2i", 0.2437, 0.6822, 0.8399], ["Br", "2i", 0.3132, 0.6321, 0.6043]], "relaxed_in": "r²SCAN+rVV10", "starting_structure": "a measured one from the Crystallography Open Database"}, "ground_state": {"method": "r²SCAN+rVV10", "program": "dft", "energy_above_hull_meV_per_atom": 270, "magnetic_order": "none"}, "notes_on_the_results": {"notes": ["Without the coupling, neither edge is a threefold level that lies clear of the other bands, so no split-off energy is given."]}, "run_times": {"this_property": ["r²SCAN single point, 2 runs (68 atoms): 8 s (16 k-points) and 20 s (72 k-points) on 16 vCPUs (AMD EPYC).", "r²SCAN single point with band energies, 3 runs (68 atoms, 16 k-points): from 10 s (bands at 15 k-points) to 32 s (bands at 96 k-points) on 16 vCPUs (AMD EPYC), summing to 66 s.", "r²SCAN+SOC single point with band energies (68 atoms, 16 k-points, with a search for the band edges over many further k-points): 28 s on 16 vCPUs (AMD EPYC).", "Together these used 33 vCPU-minutes."]}}